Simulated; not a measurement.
{"formula": "Ti3V3Ga2", "space_group": "R32", "property": "Bader charges", "method": {"name": "r²SCAN, with Bader's analysis of the density", "program": "our DFT code", "known_error": "In our tests on over 100 crystals, our DFT code's and VASP's mean charges of an element differed by 0.01 e in the median, and by about 0.3 e at most, in perchlorates, where our DFT code's match a calculation with all the electrons."}, "notes": ["A Bader charge is not an oxidation state: in a salt it's usually smaller, and in an alloy it also counts how the atoms share the space.", "Our own script averages the atoms' charges, and gives any maximum of the density on a bond between two like atoms of a non-metal or metalloid to those atoms.", "Electrons between the atoms, as in an electride, count as an atom's unless the density has a maximum there.", "The remaining notes are on the crystal's structure and ground state.", "r²SCAN can give a metal moments that are too large, or that the real one lacks, and can choose the wrong order."], "caution": "The crystal's structure or ground state is in some doubt; see the notes after the results.", "values": {"mean_charges_e": {"Ti": 0.86, "V": 0.12, "Ga": -1.47}, "mean_basin_volumes_Å3": {"Ti": 12.1, "V": 14.7, "Ga": 20.4}}, "structure": {"cell": {"a": 6.996, "c": 8.575}, "sites": [["Ti", "9d", 0.7455, 0, 0], ["V", "9e", 0.2498, 0, 0.5], ["Ga", "6c", 0, 0, 0.2521]], "relaxed_in": "r²SCAN", "starting_structure": "a calculated one from the Open Quantum Materials Database"}, "ground_state": {"method": "r²SCAN", "program": "our DFT code", "energy_above_hull_meV_per_atom": 51, "magnetic_order": "antiferromagnetic"}, "notes_on_the_results": {"notes": ["The remaining notes are on the crystal's structure and ground state.", "In its magnetic order, a distortion shifts atoms by up to 0.05 Å, which is averaged out in the structure that is given."]}, "run_times": {"this_property": ["Our DFT code, r²SCAN single point with Bader charges (32 atoms, 256 k-points, spin-polarised): 3.4 min on 16 vCPUs (AMD EPYC)."]}}